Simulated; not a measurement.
{"formula": "Sr3P4O13", "space_group": "P-1", "property": "band gap under pressure", "method": {"name": "r²SCAN, from cells of slightly less and more volume with the shape and atoms relaxed, at 0 K", "program": "dft", "known_error": "In our tests of r²SCAN on nine mostly stiff crystals without moments, the gap's dE/d ln V was on average 1.0 eV from the measured one and its dE/dP 7 meV per GPa, though a soft crystal's error per GPa can be many times that."}, "notes": ["The remaining notes are on the crystal's structure and ground state.", "The gap in r²SCAN is typically 20 to 30% too narrow, by our tests."], "values": {"gap_slope_with_pressure_meV_per_GPa": 80.2, "gap_slope_with_log_volume_eV": -4.82, "least_direct_gap_slope_with_log_volume_eV": -4.87, "hydrostatic_bulk_modulus_GPa": 60.2}, "structure": {"cell": {"a": 7.285, "b": 7.732, "c": 10.184, "alpha": 102.32, "beta": 103.46, "gamma": 94.49}, "sites": [["Sr", "2i", 0.2074, 0.2173, 0.1374], ["Sr", "2i", 0.2528, 0.0223, 0.7591], ["Sr", "2i", 0.2852, 0.7703, 0.376], ["P", "2i", 0.1365, 0.4612, 0.86], ["P", "2i", 0.1698, 0.1914, 0.4884], ["P", "2i", 0.3249, 0.8111, 0.0241], ["P", "2i", 0.361, 0.538, 0.6545], ["O", "2i", 0.0273, 0.1799, 0.5737], ["O", "2i", 0.0442, 0.4864, 0.2141], ["O", "2i", 0.095, 0.129, 0.3325], ["O", "2i", 0.1248, 0.2821, 0.8936], ["O", "2i", 0.1635, 0.9003, 0.9521], ["O", "2i", 0.2349, 0.6027, 1.002], ["O", "2i", 0.2395, 0.4049, 0.5157], ["O", "2i", 0.2935, 0.4669, 0.7743], ["O", "2i", 0.3163, 0.7202, 0.6418], ["O", "2i", 0.3464, 0.1065, 0.5433], ["O", "2i", 0.3772, 0.8851, 0.181], ["O", "2i", 0.4332, 0.4865, 0.3181], ["O", "2i", 0.4948, 0.808, 0.9633]], "relaxed_in": "r²SCAN", "starting_structure": "a measured one from the Crystallography Open Database"}, "ground_state": {"method": "r²SCAN", "program": "dft", "energy_above_hull_meV_per_atom": 0, "band_gap_eV": 6.14, "magnetic_order": "none"}, "notes_on_the_results": {"notes": ["With 2% less and more volume (steps of 0.02 in ln V), and the shape and atoms relaxed, the pressure changes by +1.25 and −1.16 GPa, which is a bulk modulus of 60.2 GPa. Each 1% of volume changes a by 0.24%, b by 0.47% and c by 0.29%, and the angles too.", "The r²SCAN gap changes by +95 meV when squeezed and by −98 meV when stretched, so dE/d ln V is −4.82 eV and dE/dP is 80.2 meV per GPa.", "The least direct gap changes by +97 meV when squeezed and by −98 meV when stretched, so its dE/d ln V is −4.87 eV and its dE/dP is 81.0 meV per GPa."]}, "run_times": {"this_property": ["r²SCAN relaxation in a fixed cell, 11 runs (40 atoms, 96 k-points): from 61 s (4 steps) to 2.2 min (7 steps) on 16 vCPUs (AMD EPYC), summing to 19 min.", "r²SCAN single point with band energies, 3 runs (40 atoms, bands at 79 k-points): from 33 s to 39 s (both of those: 24 k-points) on 16 vCPUs (AMD EPYC), summing to 1.8 min.", "Together these used 5.7 vCPU-hours."]}}